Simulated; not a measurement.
{"material": "Aea2 Si₂CN₄(100) on P6₃/mmc Ti(0001), which rearranged", "what": "A dielectric film's permittivity, and the inverse capacitance of its ideal interface, calculated in r²SCAN+rVV10", "check_against_measurements": "The interface capacitance from this method failed its check against measurements, so it is only an ideal, abrupt interface's and shouldn't be taken for a real device's. On six measured capacitors it did worse than guessing, being about 60 m²/F too low for two of amorphous Al₂O₃, for which sapphire stood in, and from 7 too low to 9 too high for the others. The permittivities were far better than guessing, but also missed the bars that were set beforehand: the static one through a few crystals with soft modes, and the electronic one narrowly.", "cell": {"method": "Both lattices are from r²SCAN+rVV10 in VASP, and the electrode is strained to fit the film. This is the pair's smallest fit, whose faces needn't be those that would grow. The learned potential PET-MAD, with D3's dispersion, relaxed 32 placings and chose the endings and how the two lie. r²SCAN+rVV10 in our DFT code then relaxed the stack to 0.01 eV/Å, within any symmetry that it nearly had, and with the electrode's last 3 Å held where that potential left it. The DFT runs have no spin. It wasn't searched for unstable modes, and nothing tests whether the two would react.", "film": {"bulk_lattice_lengths_A": [5.447, 13.937, 4.835], "atoms": 63, "thickness_between_outer_atoms_A": 23.1, "plane_at_the_interface_before_relaxing": "1 Si and 1 N"}, "electrode": {"bulk_lattice_lengths_A": [2.93, 2.93, 4.638], "atoms": 25, "thickness_between_outer_atoms_A": 11.0, "plane_at_the_interface_before_relaxing": "5 Ti", "strain_in_the_plane": "−4.7% and −4.9%"}, "shortest_distance_across": "2.12 Å, from the electrode's Ti to the film's N"}, "warnings": ["Some of these results are doubtful; see the notes after them."], "definitions": "The permittivity is along the film's normal. For a film of thickness t, 1/C per area is t/(ε ε₀) plus this one interface's inverse capacitance, and a capacitor's other interface adds its own. t counts from where the film would begin if all its atoms had the density of its middle, and each Å by which that plane is moved into the film adds 11.29/ε m²/F. A negative value only means that the film acts thinner than t. The added oxide thickness is the same quantity in Å of SiO₂. The electrode's imperfect screening is included. A small part of that, the Fermi level's rise within its bands, was worked out from its levels outside the program. Here t counts from -0.59 Å above the electrode's highest atom. Our DFT code's own output counts t from the input's dielectric_boundary, midway between the two sides, and lacks that small part, so it prints another value.", "with_relaxed_ions": {"method": "r²SCAN+rVV10, on 6×4 k-points with 0.15 eV of Gaussian smearing. A charged sheet over the film draws in 3×10¹² electrons per cm², and the values come from a straight line through the potential's change in the film. The ions relax in its field, at 0 K, with the film free along its normal and in shear but clamped in its plane. Constant forces cancel those that the first relaxation left.", "program": "Our DFT code (PAW, 500 eV)", "known_error": "The permittivity was a median of 4% from measurements at room temperature, on 39 crystals, but four of the five measured above 30 came out 18 to 110% too high. The inverse capacitance failed its check, and in trials on about 40 stacks a thicker film, a tighter relaxation or an electrode's finer k-mesh moved it by up to 0.8 m²/F, but for one that then fell into another structure.", "errors_from_the_lines_bend_and_any_leak_alone": {"permittivity": 0.007, "inverse_capacitance_m2_per_F": 0.04}, "static_permittivity": 5.12, "inverse_interface_capacitance_m2_per_F": -4.0, "added_oxide_thickness_A": -1.4}, "with_frozen_ions": {"method": "r²SCAN+rVV10, on 6×4 k-points with 0.15 eV of Gaussian smearing. A charged sheet over the film draws in 3×10¹² electrons per cm², and the values come from a straight line through the potential's change in the film. The ions are frozen.", "program": "Our DFT code (PAW, 500 eV)", "known_error": "The permittivity was 5% too high on average, against 36 measured crystals. This inverse capacitance wasn't compared with measurements. A k-mesh twice as fine moved it by up to 0.3 m²/F on ten electrodes. VASP repeated it within 0.5 on five of the six stacks that had a value in both codes.", "errors_from_the_lines_bend_and_any_leak_alone": {"permittivity": 0.004, "inverse_capacitance_m2_per_F": 0.06}, "electronic_permittivity": 2.89, "inverse_interface_capacitance_m2_per_F": -4.6, "added_oxide_thickness_A": -1.6}, "bulk_crystal": {"method": "The dielectric response of the film's bulk crystal in r²SCAN+rVV10, along the film's normal, at 0 K and in a fixed cell", "program": "our DFT code", "known_error": "Against measurements, the electronic value was 5% too high on average (41 crystals). The static one was a median of 5% off (43), but up to 60% too high where a mode is soft, and over three times too high in rutile.", "pressure_at_this_lattice_GPa": -0.2, "static_permittivity": 5.17, "electronic_permittivity": 2.85}, "structure": {"about": "As relaxed above. The first 63 atoms are the film's.", "cell_in_the_plane_A": [[4.835, 0.0], [2.418, 6.968]], "symbols": "N Si N C N Si N N Si N C N Si N N Si N C N Si N N Si N C N Si N N Si N C N Si N N Si N C N Si N N Si N C N Si N N Si N C N Si N N Si N C N Si N Ti Ti Ti Ti Ti Ti Ti Ti Ti Ti Ti Ti Ti Ti Ti Ti Ti Ti Ti Ti Ti Ti Ti Ti Ti", "positions_A": "3.95 1.65 39.99; 2.46 1.29 39.52; 1.76 -0.21 39.63; 4.39 5.56 39.57; 4.52 4.37 39.52; 4.66 2.75 38.97; 1.52 2.45 38.69; 3.95 2.70 37.36; 2.27 3.08 37.24; 2.00 4.75 37.09; 6.88 5.91 36.73; 4.46 0.10 36.39; 4.69 1.77 36.11; 1.52 2.18 35.96; 3.95 2.21 34.61; 2.27 1.92 34.43; 1.95 0.33 33.90; 1.99 -0.87 33.98; 4.39 4.90 34.07; 4.69 3.32 33.51; 1.53 3.02 33.31; 3.95 3.09 31.97; 2.28 3.50 31.83; 2.03 5.17 31.60; 4.47 -0.64 31.26; 4.45 0.51 30.93; 4.69 2.18 30.70; 1.53 2.58 30.57; 3.95 2.67 29.22; 2.27 2.36 29.02; 1.97 0.79 28.46; 2.00 -0.41 28.58; 4.39 5.36 28.69; 4.69 3.78 28.13; 1.53 3.48 27.93; 3.95 3.56 26.58; 2.28 3.97 26.44; 2.03 5.64 26.23; 4.48 -0.17 25.89; 4.46 0.98 25.55; 4.69 2.65 25.32; 1.53 3.06 25.17; 3.95 3.14 23.84; 2.27 2.83 23.63; 1.98 1.25 23.07; 2.01 0.05 23.18; 4.39 5.82 23.28; 4.69 4.24 22.74; 1.53 3.93 22.52; 3.94 3.98 21.21; 2.27 4.38 21.01; 2.02 6.05 20.75; 4.50 0.25 20.44; 4.52 1.40 20.09; 4.68 3.11 19.93; 1.52 3.44 19.76; 3.86 3.69 18.53; 2.30 3.01 18.26; 2.68 1.39 17.79; 1.87 0.27 17.42; 5.19 6.11 17.39; 4.63 4.46 17.19; 1.34 3.55 16.88; 4.93 2.70 6.00; 0.91 1.30 8.25; 4.97 2.76 10.74; 1.09 1.15 13.15; 4.81 2.88 15.17; 2.52 4.09 6.00; 3.33 2.70 8.25; 2.52 4.03 10.64; 3.20 2.69 13.06; 2.42 4.64 15.42; 2.52 6.88 6.00; 3.33 5.48 8.25; 2.44 6.97 10.77; 3.35 5.42 12.81; 4.46 0.35 17.02; 4.93 5.48 6.00; 5.74 4.09 8.25; 5.04 5.52 10.71; 5.78 4.28 13.10; 4.29 6.33 15.40; 2.52 1.30 6.00; 5.74 6.88 8.25; 2.49 1.24 10.74; 3.73 0.04 13.80; 2.45 1.90 15.74"}, "notes_on_the_results": {"warnings": ["The electrode's bonds have changed by 0.28 Å rms since it was joined, so it may no longer have the named structure.", "The two sides' outermost atoms pass each other by 0.1 Å, so the interface isn't quite abrupt."]}, "run_times": ["structure search with the learned potential PET-MAD and D3 (88 atoms): 316 s on 16 vCPUs (AMD EPYC).", "r²SCAN+rVV10 relaxation of the stack in our DFT code (88 atoms): 719 s on 16 vCPUs (AMD EPYC).", "r²SCAN+rVV10 gating of the stack with frozen ions in our DFT code (88 atoms): 376 s on 16 vCPUs (AMD EPYC).", "r²SCAN+rVV10 gating of the stack with relaxed ions in our DFT code (88 atoms): 977 s on 32 vCPUs (AMD EPYC).", "r²SCAN+rVV10 dielectric response of the bulk crystal in our DFT code (14 atoms): 118 s on 16 vCPUs (AMD EPYC)."]}